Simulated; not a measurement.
{"material": "amorphous Ga₂O₃", "defect": "Fe in place of Ga", "method": "These results are calculated by density functional theory, in the hybrid HSE06 unless a key names another functional. The film is modelled by 6 periodic cells, with no surface, which were chosen from 8 for a low energy and a wide gap. First the learned potential PET-MAD-S 1.6 quenched them from the melt at about 50 K/ps, with springs to keep hot anions from pairing. r²SCAN then aged each by keeping whichever of over 100 local disturbances lowered it, and r²SCAN+rVV10 relaxed it to zero stress. Plain r²SCAN then relaxed its atoms once more. Each site is a random Ga atom of a cell. The film only relaxes about the defect, and isn't melted or annealed with it, so an impurity that was there during growth may be bonded otherwise. Our plane-wave PAW DFT code relaxed each charge at fixed volume and spin, first in r²SCAN (500 eV) from distorted starts and from the neighbouring charges' structures, and then in HSE06 (450 eV) from the best of those, at the k-point (¼, ¼, ¼), with Γ too for the band edges. Spin–orbit coupling and zero-point motion are left out. Charged cells have Kumagai and Oba's correction, and vertical levels that of Gake et al., both in our own code, with the film's dielectric constants from perturbation theory in r²SCAN, at Γ in one to three of its cells.", "known_error": "In our tests, mostly on vacancies, H and main-group guests in oxides and nitrides, a site's thermodynamic level in HSE06 moved by 0.05 eV in VASP at the same structures (root mean square), by 0.2 in a cell four times as large, and by 0.2 with 60% more starts, which moved a mean of six sites by 0.1. Most hardly moved, and a few by 1 eV or more. Those starts moved HSE06's vertical levels by 0.4 eV, and formation energies in both HSE06 and r²SCAN by 0.2, apart from two sites in Si₃N₄. Where we compared them, HSE06's gaps of such cells lay from about 1.5 eV under measured ones (SiO₂ and AlN) to about 1 over (Nb₂O₅), so whether a level near an edge is in a real film's gap isn't settled.", "check_against_measurements": "In HSE06, eleven vertical levels in amorphous oxides were 0.9 eV from measured absorption, photoemission and detrapping energies (root mean square), which misses our bar of 0.6, though an absorption also has the attraction that these leave out. The error in a change was 1.2 eV, against 2.1 for predicting none. HSE06's thermodynamic levels in two silicate glasses failed against redox potentials in melts: under 80% of pairs were in order, and changes were worse than predicting none. A melt compensates each charge and these cells don't, and the errors follow the defect's charge, by about 1 eV for each unit.", "definitions": "A level is the Fermi level at which two relaxed charges are equal in energy, whatever barrier lies between them. A vertical level keeps the atoms of its first charge, and has no attraction between electron and hole. Each method's edges are its own highest filled and lowest empty levels of the same cell with nothing added. They can be tail states, and they and the film's own traps can lie on the miscoordinated atoms that a fast quench leaves. U is the level at which a charge gains an electron less that at which it loses one. It is given only at sites where every carrier is on or beside the defect, and the spin on the Fe changes in both steps with no bond between anions made or broken, so its mean needn't be the difference of the mean levels. A carrier counts as spread if under about half of it lies in a sphere of 15 atoms' volume. So small a cell can't hold a shallow, hydrogen-like state. A state with no unpaired electron is spin-restricted. Each method has its own state of each charge, which is the lowest that it found, except that one with a spread carrier has to be 0.7 eV lower to count, and one with a carrier trapped elsewhere 0.5 eV. Charges that weren't tried can be lower, as the film itself can trap further carriers. A bond is any contact within 0.45 Å of the covalent radii's sum that no third atom bridges at over 80°. Formation energies have the Fermi level at the method's own valence edge, and exchange atoms with bcc Fe and α-Ga. They leave out what the glass itself gained, where undoing the defect shows a gain. If the Fe held all the change, its formal valence would be the charge plus 3. An atom's spin or share is that in its Voronoi cell.", "charges_tried": ["+1", "0", "−1", "−2"], "site": "6 of 6", "place_angstrom": [9.45, 6.31, 5.85], "bonds_of_the_Ga_that_was_there_in_r2scan": "O at 1.79, O at 1.84, O at 1.88, O at 1.92 Å", "the_host_cells_atoms_by_number_of_bonds_in_r2scan": {"Ga": {"4": 22, "5": 18, "6": 2}, "O": {"2": 3, "3": 56, "4": 4}}, "structure_before_relaxing_made_from_the_r2scan_host": {"lattice_angstrom": [[10.767, -0.296, 0.068], [-0.297, 10.896, -0.041], [0.068, -0.041, 10.843]], "positions_angstrom": {"Ga1": [1.14, 9.29, 4.59], "Ga2": [8.13, 7.17, 9.25], "Ga3": [4.79, 4.86, 0.23], "Ga4": [2.76, 0.01, 2.78], "Ga5": [1.93, 0.48, 8.75], "Ga6": [10.46, 2.01, 8.88], "Ga7": [9.62, 10.47, 2.36], "Ga8": [2.63, 6.65, 9.75], "Ga9": [4.43, 1.13, 6.6], "Ga10": [5.37, 4.27, 3.19], "Ga11": [-0.05, 8.77, 7.74], "Ga12": [5.37, 4.88, 6.39], "Ga13": [1.69, 6.55, 6.71], "Ga14": [8.33, 4.07, 7.97], "Ga15": [5.57, 1.28, 2.25], "Ga16": [6.08, 7.31, 3.98], "Ga17": [6.95, 11.04, 4.67], "Ga18": [4.02, 10.32, 0.0], "Ga19": [8.25, 4.19, 0.0], "Ga20": [6.28, 8.05, 6.69], "Ga21": [5.65, 3.15, 8.64], "Ga22": [2.65, 7.14, 3.75], "Ga23": [8.39, 2.48, 2.87], "Ga24": [3.41, 2.12, 11.18], "Ga25": [9.33, 2.96, 5.45], "Ga26": [10.01, 5.32, 2.82], "Ga27": [4.48, 9.49, 4.92], "Ga28": [5.53, 7.92, 10.11], "Ga29": [7.33, 6.42, 1.52], "Ga30": [8.85, 9.33, 5.57], "Ga31": [0.51, 1.8, 3.92], "Ga32": [7.67, 0.89, 7.79], "Ga33": [1.18, 8.7, 1.13], "Ga34": [2.63, 3.78, 7.97], "Ga35": [0.85, 4.3, 10.81], "Ga36": [6.8, 9.46, 1.71], "Ga37": [7.45, 1.35, 10.71], "Ga38": [3.2, 9.1, 7.88], "Ga39": [9.34, 10.01, 10.29], "Ga40": [2.76, 3.79, 5.13], "Ga41": [2.18, 4.18, 2.38], "O42": [0.66, 10.89, 3.37], "O43": [6.39, 8.95, 4.95], "O44": [4.17, 9.08, 9.45], "O45": [4.62, 4.16, 4.86], "O46": [1.85, 3.05, 0.83], "O47": [8.11, 0.2, 9.44], "O48": [8.92, 5.49, 1.32], "O49": [6.5, -0.11, 2.95], "O50": [2.04, 2.83, 3.69], "O51": [9.03, 2.27, 7.66], "O52": [2.38, 5.37, 3.85], "O53": [0.07, 2.28, 5.57], "O54": [6.5, 7.65, 8.47], "O55": [3.31, 2.58, 6.48], "O56": [-0.04, 7.01, 7.15], "O57": [5.67, 0.92, 0.41], "O58": [4.03, 4.42, 1.88], "O59": [1.33, 8.23, 2.96], "O60": [5.92, 6.48, 5.75], "O61": [3.74, 1.43, 2.11], "O62": [6.7, 3.9, 7.17], "O63": [8.67, 10.06, 3.92], "O64": [8.17, 10.5, 0.97], "O65": [7.73, 10.59, 6.42], "O66": [5.39, 0.42, 5.21], "O67": [0.04, 0.58, 9.38], "O68": [8.01, 1.86, 4.66], "O69": [8.22, 2.55, 1.02], "O70": [10.43, 9.47, 0.98], "O71": [10.1, 3.4, 10.07], "O72": [6.35, 2.79, 2.83], "O73": [1.39, 9.46, 8.58], "O74": [2.65, 9.86, 1.26], "O75": [4.5, 3.23, 10.19], "O76": [6.45, 5.7, 3.11], "O77": [9.35, 8.56, 9.07], "O78": [8.32, 7.74, 6.36], "O79": [4.35, 6.46, 10.46], "O80": [1.32, 7.36, -0.02], "O81": [1.92, 4.76, 6.51], "O82": [9.19, 4.58, 6.39], "O83": [7.26, 7.95, 2.61], "O84": [0.71, 5.12, 1.68], "O85": [3.22, 0.03, 7.41], "O86": [4.56, 8.86, 6.66], "O87": [2.82, 10.2, 4.4], "O88": [4.4, 4.49, 7.96], "O89": [2.01, 4.9, 9.48], "O90": [1.53, 2.37, 8.52], "O91": [10.02, 1.42, 2.63], "O92": [5.3, 9.14, 0.75], "O93": [4.32, 7.93, 3.7], "O94": [5.84, 1.42, 7.87], "O95": [7.25, 7.6, 0.01], "O96": [9.37, 3.82, 3.69], "O97": [3.19, 0.66, 10.14], "O98": [7.31, 2.98, 9.57], "O99": [10.65, 9.31, 6.05], "O100": [2.78, 7.21, 8.01], "O101": [6.56, 5.01, 0.49], "O102": [8.53, 5.39, 9.23], "O103": [2.04, 7.79, 5.41], "O104": [9.96, 6.56, 4.15], "Fe105": [9.45, 6.31, 5.85]}}, "gap_in_hse06_ev": 3.7, "gap_in_r2scan_ev": 2.48, "levels": [{"charges": "+1/0", "above_valence_edge_in_hse06_ev": 0.84, "below_conduction_edge_in_hse06_ev": 2.85, "above_valence_edge_in_r2scan_ev": 0.57}, {"charges": "0/−1", "above_valence_edge_in_hse06_ev": 3.5, "below_conduction_edge_in_hse06_ev": 0.19, "above_valence_edge_in_r2scan_ev": 2.87}, {"charges": "−1/−2", "above_valence_edge_in_hse06_ev": null, "below_conduction_edge_in_hse06_ev": null, "notes_on_hse06": ["Here there is no value, as a carrier is spread over the cell at charge −2."]}], "vertical_levels": [{"from_charge": "+1", "to_charge": "0", "above_valence_edge_in_hse06_ev": 2.47, "below_conduction_edge_in_hse06_ev": 1.23}, {"from_charge": "0", "to_charge": "+1", "above_valence_edge_in_hse06_ev": -0.35, "below_conduction_edge_in_hse06_ev": 4.05, "notes_on_hse06": ["Here it lies within the valence band."]}, {"from_charge": "0", "to_charge": "−1", "above_valence_edge_in_hse06_ev": 4.59, "below_conduction_edge_in_hse06_ev": -0.89, "notes_on_hse06": ["Here it lies within the conduction band."]}, {"from_charge": "−1", "to_charge": "0", "above_valence_edge_in_hse06_ev": 2.31, "below_conduction_edge_in_hse06_ev": 1.39}], "u_by_charge_in_hse06_ev": {"0": 2.66}, "states_in_hse06": [{"charge": "+1", "unpaired_electrons": 4, "carriers": "on or beside the defect", "lowest_of_the_charges_tried_at_fermi_levels": "below 0.84 eV", "formation_energy_in_r2scan_ev": 0.66, "correction_included_in_hse06_ev": 0.19, "bonds_of_the_added_Fe": "O at 1.68, O at 1.74, O at 1.85, O at 1.88 Å", "atoms_with_most_spin": [{"atom": "Fe105", "spin": 3.44}, {"atom": "O104", "spin": 0.17, "from_the_added_atom_angstrom": 1.7, "bonds": "Fe at 1.74, Ga at 1.84 Å"}, {"atom": "O82", "spin": 0.12, "from_the_added_atom_angstrom": 1.8, "bonds": "Fe at 1.85, Ga at 1.86, Ga at 1.90 Å"}, {"atom": "O78", "spin": 0.1, "from_the_added_atom_angstrom": 1.7, "bonds": "Fe at 1.68, Ga at 2.11 Å"}], "other_minima": [{"uncorrected_energy_over_this_in_hse06_ev": 0.11, "unpaired_electrons": 6, "carriers": "some trapped elsewhere in the film"}], "unpaired_electrons_tried_in_either_method": [0, 2, 4, 6], "starts": {"HSE06": 2, "r²SCAN": 15}, "largest_force_ev_per_angstrom": 0.032, "relaxed_positions_of_atoms_that_moved_over_0.15_angstrom": {"Ga2": [8.1, 7.13, 9.05], "Ga17": [6.95, 10.84, 4.71], "Ga20": [6.03, 8.04, 6.73], "Ga25": [9.25, 2.84, 5.49], "Ga30": [9.5, 10.69, 5.56], "Ga31": [0.52, 1.87, 3.7], "O50": [1.95, 2.95, 3.75], "O52": [2.53, 5.41, 3.84], "O53": [-0.17, 1.79, 5.42], "O65": [7.89, 10.71, 6.47], "O78": [8.3, 6.95, 6.96], "O82": [9.33, 4.45, 6.41], "O86": [4.4, 8.87, 6.62], "O96": [9.49, 3.64, 3.74], "O104": [9.98, 6.33, 4.31]}}, {"charge": "0", "unpaired_electrons": 5, "carriers": "on or beside the defect", "lowest_of_the_charges_tried_at_fermi_levels": "above 0.84 eV and below 3.50 eV", "formation_energy_in_r2scan_ev": 1.23, "bonds_of_the_added_Fe": "O at 1.79, O at 1.87, O at 1.91, O at 1.96 Å", "atoms_with_most_spin": [{"atom": "Fe105", "spin": 4.2}, {"atom": "O104", "spin": 0.3, "from_the_added_atom_angstrom": 1.8, "bonds": "Fe at 1.79, Ga at 1.82 Å"}, {"atom": "O82", "spin": 0.15, "from_the_added_atom_angstrom": 1.9, "bonds": "Ga at 1.85, Ga at 1.87, Fe at 1.87 Å"}, {"atom": "O78", "spin": 0.14, "from_the_added_atom_angstrom": 1.9, "bonds": "Ga at 1.85, Fe at 1.91, Ga at 2.05 Å"}], "unpaired_electrons_tried_in_either_method": [1, 3, 5], "starts": {"HSE06": 1, "r²SCAN": 16}, "largest_force_ev_per_angstrom": 0.04}, {"charge": "−1", "unpaired_electrons": 4, "carriers": "on or beside the defect", "lowest_of_the_charges_tried_at_fermi_levels": "above 3.50 eV", "formation_energy_in_r2scan_ev": 4.1, "correction_included_in_hse06_ev": 0.14, "bonds_of_the_added_Fe": "O at 1.86, O at 1.94, O at 2.10, O at 2.11 Å", "atoms_with_most_spin": [{"atom": "Fe105", "spin": 3.66}, {"atom": "O104", "spin": 0.12, "from_the_added_atom_angstrom": 1.9, "bonds": "Ga at 1.78, Fe at 1.86 Å"}], "unpaired_electrons_tried_in_either_method": [0, 2, 4], "starts": {"HSE06": 1, "r²SCAN": 12}, "largest_force_ev_per_angstrom": 0.038, "relaxed_positions_of_atoms_that_moved_over_0.15_angstrom": {"O78": [8.3, 7.9, 6.49], "O104": [9.83, 6.67, 3.92]}}, {"charge": "−2", "unpaired_electrons": 5, "carriers": "some spread over the cell", "bonds_of_the_added_Fe": "O at 1.86, O at 1.94, O at 2.10, O at 2.10 Å", "atoms_with_most_spin": [{"atom": "Fe105", "spin": 3.67}, {"atom": "O104", "spin": 0.13, "from_the_added_atom_angstrom": 1.9, "bonds": "Ga at 1.78, Fe at 1.86 Å"}], "other_minima": [{"uncorrected_energy_over_this_in_hse06_ev": 0.0, "unpaired_electrons": 3}], "unpaired_electrons_tried_in_either_method": [1, 3, 5], "starts": {"HSE06": 4, "r²SCAN": 14}, "largest_force_ev_per_angstrom": 0.032, "relaxed_positions_of_atoms_that_moved_over_0.15_angstrom": {"O56": [-0.06, 7.01, 7.3], "O78": [8.3, 7.89, 6.48], "O104": [9.81, 6.67, 3.93]}}]}